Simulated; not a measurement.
{"formula": "Rb3Sr2PuO6", "space_group": "C2/m", "property": "orbital make-up of the electronic states", "method": {"name": "r²SCAN+U (U = 1 eV on Pu), with Löwdin's projections of the states", "program": "dft", "known_error": "We haven't tested it with a U on an f shell, and without a U another choice of orbitals often changes a share by 10 to 60% of itself, and typically moves a centre by 0.1 eV, or by 0.3 for an early metal's d and 0.7 for a metal's p."}, "notes": ["The DFT code projects the states on free atoms' orbitals, made orthogonal by Löwdin's method, and our own script averages over energy, so counts and shares are approximate.", "A shell's centre is the mean energy of the middle 80% of its filled states, over all its element's atoms, and its marks are the means around their 10% and 90% points. Its count includes its share of the bonds, so a formally empty shell has one too.", "What a shell has below the lowest energy that is counted, as in the 2s bands of N, O and F, is left out, so its count can be short.", "Energies are from the valence-band top, and states are counted down to −12 eV, or −17 for Rb 4p. A shell may have gaps between its marks, so its centre is a mean and needn't be a level. Weight in a distant band can pull a mark far out, and the centre too.", "The U lowers the filled states of the shell that it acts on and raises the empty ones, so these figures depend on its size.", "In reality the 5f states of Pu are much changed by spin–orbit coupling and by correlation, which are left out, so their figures are only a rough guide.", "The shares of the highest filled and the lowest empty state are means over any states that are degenerate with them. Those within 0.3 eV can differ, since a flatter band nearby can outweigh that state.", "The rest of the states lies in shells that aren't named, such as most elements' outer s, or in no orbital, as between the atoms. Most metals' empty p shells aren't projected on, so their neighbours' counts and shares take in part of that weight.", "The empty d shell of Sr is projected on for the shares, and not for the counts.", "The d shells of Sr and Pu are wide enough to take in part of the neighbours' states, so their weight in the filled states can be too high.", "These states are calculated without spin–orbit coupling, which would split Rb 4p.", "The remaining notes are on the crystal's structure and ground state.", "r²SCAN+U can choose the wrong magnetic order, or give one to a crystal that really has none."], "caution": "The crystal's structure or ground state is in some doubt; see the notes after the results.", "values": {"filled_shells": {"Rb 4p": {"electrons_per_atom": 5.9, "centre_eV": -10.68, "lower_mark_eV": -11.3, "upper_mark_eV": -10.4}, "Pu 6d": {"electrons_per_atom": 1.6, "centre_eV": -2.59, "lower_mark_eV": -3.4, "upper_mark_eV": -2.1}, "Pu 5f": {"electrons_per_atom": 4.6, "centre_eV": -1.5, "lower_mark_eV": -2.4, "upper_mark_eV": -0.2}, "O 2p": {"electrons_per_atom": 5.1, "centre_eV": -1.74, "lower_mark_eV": -2.7, "upper_mark_eV": -0.8}}, "shares_within_0.3_eV_of_the_valence_band_top_percent": {"O 2p": 52, "Pu 5f": 42, "Sr 4d": 2, "the rest": 4}, "shares_within_0.3_eV_of_the_conduction_band_bottom_percent": {"Pu 5f": 89, "O 2p": 6, "Sr 4d": 2, "the rest": 3}, "shares_of_the_highest_filled_state_percent": {"O 2p": 59, "Pu 5f": 37, "Sr 4d": 1, "the rest": 3}, "shares_of_the_lowest_empty_state_percent": {"Pu 5f": 97, "Sr 4d": 1, "O 2p": 1, "the rest": 1}, "other_spins_edge_below_the_valence_band_top_eV": 0.79, "other_spins_edge_above_the_conduction_band_bottom_eV": 0.41, "top_and_bottom_have_opposite_spins": false}, "structure": {"cell": {"a": 6.311, "b": 10.914, "c": 6.816, "beta": 107.95}, "sites": [["Rb", "2a", 0, 0, 0], ["Rb", "4g", 0, 0.3303, 0], ["Sr", "4h", 0, 0.1665, 0.5], ["Pu", "2d", 0, 0.5, 0.5], ["O", "4i", 0.272, 0, 0.6845], ["O", "8j", 0.206, 0.3551, 0.6827]], "relaxed_in": "r²SCAN+U (U = 1 eV on Pu)", "starting_structure": "a calculated one from the Alexandria database"}, "ground_state": {"method": "r²SCAN+U", "program": "dft", "energy_above_hull_meV_per_atom": 0, "magnetic_order": "ferromagnetic", "kind_of_order_is_decided_in_this_method": false}, "notes_on_the_results": {"notes": ["The highest energy at which Rb 4p holds most of the states is −10.22 eV, and the next band begins 7.10 eV above that.", "The remaining notes are on the crystal's structure and ground state.", "The ground state's moments on plutonium are the spins alone, without the orbital moments that spin–orbit coupling brings. The real moments on plutonium, and their order, may be quite different, or they may vanish.", "The magnetic order is undecided, since the lowest states are too close to rank with confidence.", "The gap depends on the order: in r²SCAN+U and on the same k-points, another state, with opposed spins and no net moment, has a gap that is 0.07 eV wider.", "The electrons with a U may settle in several states, and this is the lowest that a search found in this cell."]}, "run_times": {"this_property": ["r²SCAN+U single point with density of states, 2 runs (12 atoms, 100 k-points, 1,089-point k-mesh for the density of states, spin-polarised): 43 s each on 16 vCPUs (AMD EPYC).", "Of these, the runs added for the analysis of the shells (methods run: r²SCAN+U) used 11 vCPU-minutes.", "Of these, the runs added for the analysis of the band edges (methods run: r²SCAN+U) used 11 vCPU-minutes.", "A calculation may also rest on runs that weren't added for it."]}}